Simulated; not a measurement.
{"property": "core-level binding energies and their shifts (XPS)", "surface": "bare Mo(110)", "species": "AlMe2(OiPr) (isopropoxodimethylaluminium), adsorbed whole. Its Al is bonded to 2 Mo of the surface; its O is bonded to 2 Mo of the surface; 1 of its C is bonded to 1 Mo of the surface; 1 of its H is bonded to 1 Mo of the surface.", "structure_from": "r²SCAN+rVV10 in our DFT code relaxed it, after a search with a learned potential. It's the lowest structure found in which the adsorbate stays whole, but the search also met a lower product of a reaction. In that functional it lies at -2.84 eV from the clean slab and the free adsorbate.", "series": ["Core levels after adsorption of compounds of Al on bare Mo(110), changing the ligands", "Core levels after adsorption of AlMe2(OiPr) on the close-packed faces of bare metals, changing the metal", "Core levels after adsorption of AlMe2(OiPr) on the metals, nitrides and oxides that meet in selective deposition, changing the surface"], "slab": "The slab was cut from the bulk crystal, with 4 atomic layers. The lowest 2 are held at the bulk's places. Here its cell has 64 Mo, Al, 5 C, 13 H and O in all, on 1.12 nm², which makes 0.89 of the added species per nm².", "definition": "A binding energy is the energy that takes one electron out of that atom's core shell, with the other electrons relaxed and the nuclei held, as in the main line of an X-ray photoelectron spectrum (XPS). It counts from the Fermi level. For a shift from a gas, the clean face's work function is added. A shift is this line less the other, so that a positive one is a higher binding energy. Its initial-state part is the change in the depth of the shell's Kohn–Sham level without a hole, and its final-state part is the rest, which is negative where the hole is better screened. Satellites, multiplets and vibrations are left out.", "method": "Plane-wave PAW DFT in VASP 6.6.1, in r²SCAN, RPBE and PBEsol, all on that one structure, with a cutoff of 450 eV, real-space projectors, Gaussian smearing of 0.15 eV, a Γ-centred 3×3 mesh, and the Coulomb kernel cut off across the vacuum. The PAW files are Mo_sv, Al_GW, C, H and O. Each energy is the difference of two self-consistent total energies, with and without the hole (ΔSCF). The hole is spherical and has no spin, and the rest of the core is frozen. The runs have no spin. The electron goes to the Fermi level. Our own classical correction, for a charge and its mirror image with the calculated dipole, takes out the repulsion of the hole's periodic images. Charges are Bader's, from critic2, and count the hole's own. They're only a rough guide to a shift, since a hole makes its atom's basin swell, and the border between two atoms of one element moves easily. So a species' gain of Bader electrons overstates what the hole draws from the slab, most of all where its atom is bonded to the surface. A bond here is a distance within about 0.4 Å of the sum of two covalent radii.", "scale": "The calculation gives only differences, so each functional is made to match one measured line of each element, which no shift depends on: Al 2p3/2 at 72.7 eV from the Fermi level in aluminium (as given by Preobrajenski et al., 2021); O 1s at 539.9 eV in H2O gas (as given by Ozaki et al., 2016); C 1s at 290.84 eV in CH4 gas (as given by Wang and Chong, 2025); Mo 3d5/2 at 227.9 eV from the Fermi level in molybdenum (as given by the X-Ray Data Booklet).", "known_errors": "Our lab check was on faces of metals, clean and with atoms or small molecules. r²SCAN missed 19 measured shifts of the substrate's own top atoms by 0.07 eV on average, or 20% of their mean size (RPBE by 0.06 eV and PBEsol by 0.06 eV), and by 0.1 at most, and had the right sign in 15 of the 15 of 0.2 eV or more. It missed 34 binding energies by 0.20 eV on average, or 0.05% (RPBE by 0.26 eV and PBEsol by 0.27 eV), and by 0.7 at most. In a change of those from one species or surface to another it missed by 0.29 eV, or 23% of the changes' mean size. That met our own marks. It had no case like this one, with such a species on this sort of substrate, so these values' errors may be larger. The scale of Al is set in a metallic crystal, and carries over to other materials less well. On such scales r²SCAN's binding energies of gases were off from measurements by -0.1 to +0.1 eV for Sn, -1.2 to -0.3 eV for Ti, -1.1 to -0.3 eV for Cr, +0.3 to +0.4 eV for Fe and +0.2 to +0.9 eV for Co (at most 0.3%), and no other element was tested. A distance between such a line and another element's has that error too, and shifts between like compounds should be surer. On the molecules by which we chose the PAW files, r²SCAN's shifts differed on average from those of all-electron PySCF, whose whole core relaxes, by 0.15 eV for Al (6%; 6 molecules; 0.09 eV in the final-state part alone), 0.03 eV for O (2%; 8 molecules; 0.05 eV in the final-state part alone), 0.05 eV for C (1%; 10 molecules; 0.03 eV in the final-state part alone) and 0.17 eV for Mo (3%; 4 molecules; 0.04 eV in the final-state part alone). In tests on Al, Cu or Ru, a line moved by 0.02 eV on average and 0.07 at most with the holes twice as far apart, at the same coverage (6 holes, in PBEsol); by 0.01 eV on average and 0.02 at most with a finer k-mesh (6 holes, in PBEsol); by 0.04 eV on average and 0.14 at most with a cutoff of 600 eV and exact projectors (6 holes, in r²SCAN). At the top of a tall species the holes' distance moved one by 0.11 eV. No thicker slab of a metal was tested. No shift of a surface species from a free molecule was checked against measurements, and such a one also has the error of the face's vacuum level. The lines are for this coverage, and include the field of the species in the other cells. In three PBEsol tests outside metals, a quarter of the coverage moved a line by 0.14 to 0.37 eV, or 14 to 27% of the species' change to the vacuum level. A line also depends on its structure: bonds 0.02 Å shorter moved one molecule's Hf 4f by 0.22 eV.", "substrate": {"about": "Its own lines are of a hole in a supercell of 64 atoms of the bulk crystal, at the slab's calculated lattice. The scales' crystals have lattices of their own, so even a pure metal's line can differ a little from the one that sets its scale.", "binding_energy_eV": {"Mo 3d5/2": {"r²SCAN": 227.9, "RPBE": 227.9, "PBEsol": 227.9}}, "clean_face's_work_function_eV": {"r²SCAN": 4.63, "RPBE": 4.45, "PBEsol": 4.74}, "work_function_with_the_species_in_r²SCAN_eV": 3.9}, "lines": [{"line": "Al 2p3/2", "atom": "Al1", "which_is": "Al in AlMe2(OiPr), bonded to O and 2 C, and to 2 Mo of the surface", "atoms_like_it_with_itself": 1, "bond_lengths_ang": {"O": [1.89], "C": [1.97, 2.08], "surface Mo": [2.66, 2.84]}, "height_over_the_clean_face's_outermost_heavy_atom_ang": 2.3, "binding_energy_eV": {"r²SCAN": 72.73, "RPBE": 72.77, "PBEsol": 72.71}, "shifts": [{"from": "free AlMe2(OiPr)'s Al bonded to O and 2 C", "eV": {"r²SCAN": -2.07, "RPBE": -2.13, "PBEsol": -1.92}, "initial-state_part_in_r²SCAN_eV": 0.91, "final-state_part_in_r²SCAN_eV": -2.98}], "in_r²SCAN": {"bader_charge_without_and_with_the_hole_e": [2.12, 1.5], "species'_gain_of_bader_electrons_with_the_hole": 1.34, "correction_for_the_hole's_images_already_included_eV": -0.01}}, {"line": "O 1s", "atom": "O2", "which_is": "O in AlMe2(OiPr), bonded to C and Al, and to 2 Mo of the surface", "atoms_like_it_with_itself": 1, "bond_lengths_ang": {"C": [1.46], "Al": [1.89], "surface Mo": [2.22, 2.4]}, "height_over_the_clean_face's_outermost_heavy_atom_ang": 1.9, "binding_energy_eV": {"r²SCAN": 532.1, "RPBE": 532.06, "PBEsol": 532.23}, "shifts": [{"from": "free AlMe2(OiPr)'s O bonded to C and Al", "eV": {"r²SCAN": -0.07, "RPBE": -0.19, "PBEsol": 0.05}, "initial-state_part_in_r²SCAN_eV": 2.8, "final-state_part_in_r²SCAN_eV": -2.87}], "in_r²SCAN": {"bader_charge_without_and_with_the_hole_e": [-1.34, -0.83], "species'_gain_of_bader_electrons_with_the_hole": 0.55, "correction_for_the_hole's_images_already_included_eV": -0.02}}, {"line": "C 1s", "atom": "C3", "which_is": "C in AlMe2(OiPr), bonded to 3 H and Al, and to Mo of the surface", "atoms_like_it_with_itself": 1, "bond_lengths_ang": {"H": [1.09, 1.1, 1.12], "Al": [2.08], "surface Mo": [2.42]}, "height_over_the_clean_face's_outermost_heavy_atom_ang": 2.6, "binding_energy_eV": {"r²SCAN": 283.52, "RPBE": 283.56, "PBEsol": 283.59}, "shifts": [{"from": "free AlMe2(OiPr)'s C bonded to 3 H and Al (the one at 289.62 eV in r²SCAN, 1.95 Å from its heavy neighbour)", "eV": {"r²SCAN": -1.47, "RPBE": -1.6, "PBEsol": -1.39}, "initial-state_part_in_r²SCAN_eV": 1.56, "final-state_part_in_r²SCAN_eV": -3.03}], "in_r²SCAN": {"bader_charge_without_and_with_the_hole_e": [-0.73, -1.38], "species'_gain_of_bader_electrons_with_the_hole": 0.62, "correction_for_the_hole's_images_already_included_eV": -0.02}}, {"line": "C 1s", "atom": "C4", "which_is": "C in AlMe2(OiPr), bonded to H, O and 2 C", "atoms_like_it_with_itself": 1, "bond_lengths_ang": {"H": [1.11], "O": [1.46], "C": [1.51, 1.51]}, "height_over_the_clean_face's_outermost_heavy_atom_ang": 2.9, "binding_energy_eV": {"r²SCAN": 286.34, "RPBE": 286.26, "PBEsol": 286.29}, "shifts": [{"from": "free AlMe2(OiPr)'s C bonded to H, O and 2 C", "eV": {"r²SCAN": -0.92, "RPBE": -1.08, "PBEsol": -0.91}, "initial-state_part_in_r²SCAN_eV": 1.65, "final-state_part_in_r²SCAN_eV": -2.57}], "in_r²SCAN": {"bader_charge_without_and_with_the_hole_e": [0.44, -0.63], "species'_gain_of_bader_electrons_with_the_hole": 0.56, "correction_for_the_hole's_images_already_included_eV": -0.03}}, {"line": "C 1s", "atom": "C5", "which_is": "C in AlMe2(OiPr), bonded to 3 H and Al", "atoms_like_it_with_itself": 1, "bond_lengths_ang": {"H": [1.09, 1.09, 1.1], "Al": [1.97]}, "height_over_the_clean_face's_outermost_heavy_atom_ang": 3.9, "binding_energy_eV": {"r²SCAN": 283.47, "RPBE": 283.54, "PBEsol": 283.54}, "shifts": [{"from": "free AlMe2(OiPr)'s C bonded to 3 H and Al", "eV": {"r²SCAN": -1.44, "RPBE": -1.54, "PBEsol": -1.36}, "initial-state_part_in_r²SCAN_eV": 0.57, "final-state_part_in_r²SCAN_eV": -2.01}], "in_r²SCAN": {"bader_charge_without_and_with_the_hole_e": [-0.71, -1.36], "species'_gain_of_bader_electrons_with_the_hole": 0.57, "correction_for_the_hole's_images_already_included_eV": -0.12}}, {"line": "C 1s", "atom": "C6", "which_is": "C in AlMe2(OiPr), bonded to 3 H and C", "atoms_like_it_with_itself": 2, "bond_lengths_ang": {"H": [1.09, 1.09, 1.09], "C": [1.51]}, "height_over_the_clean_face's_outermost_heavy_atom_ang": 3.7, "binding_energy_eV": {"r²SCAN": 284.92, "RPBE": 284.93, "PBEsol": 284.86}, "shifts": [{"from": "free AlMe2(OiPr)'s C bonded to 3 H and C", "eV": {"r²SCAN": -0.74, "RPBE": -0.88, "PBEsol": -0.73}, "initial-state_part_in_r²SCAN_eV": 1.25, "final-state_part_in_r²SCAN_eV": -1.99}], "in_r²SCAN": {"bader_charge_without_and_with_the_hole_e": [0.05, -1.11], "species'_gain_of_bader_electrons_with_the_hole": 0.44, "range_of_the_like_atoms'_initial-state_shifts_from_this_one_eV": [0.0, 0.15], "correction_for_the_hole's_images_already_included_eV": -0.08}}, {"line": "Mo 3d5/2", "atom": "Mo7", "which_is": "surface Mo bonded to H and 10 Mo, and to C and Al of the species", "atoms_like_it_with_itself": 1, "bond_lengths_ang": {"H": [2.15], "Mo": "2.70 to 3.22", "species C": [2.42], "species Al": [2.84]}, "height_over_the_clean_face's_outermost_heavy_atom_ang": 0.2, "binding_energy_eV": {"r²SCAN": 227.93, "RPBE": 227.89, "PBEsol": 227.9}, "shifts": [{"from": "the substrate's own line", "eV": {"r²SCAN": 0.04, "RPBE": 0.0, "PBEsol": 0.0}, "initial-state_part_in_r²SCAN_eV": 0.17, "final-state_part_in_r²SCAN_eV": -0.13}], "in_r²SCAN": {"bader_charge_without_and_with_the_hole_e": [0.17, -0.28], "correction_for_the_hole's_images_already_included_eV": 0.0}}, {"line": "Mo 3d5/2", "atom": "Mo8", "which_is": "surface Mo bonded to 10 Mo, and to Al of the species", "atoms_like_it_with_itself": 1, "bond_lengths_ang": {"Mo": "2.58 to 3.24", "species Al": [2.66]}, "height_over_the_clean_face's_outermost_heavy_atom_ang": -0.1, "binding_energy_eV": {"r²SCAN": 227.43, "RPBE": 227.44, "PBEsol": 227.44}, "shifts": [{"from": "the substrate's own line", "eV": {"r²SCAN": -0.47, "RPBE": -0.46, "PBEsol": -0.46}, "initial-state_part_in_r²SCAN_eV": -0.42, "final-state_part_in_r²SCAN_eV": -0.05}], "in_r²SCAN": {"bader_charge_without_and_with_the_hole_e": [-0.52, -0.95], "correction_for_the_hole's_images_already_included_eV": 0.0}}, {"line": "Mo 3d5/2", "atom": "Mo9", "which_is": "surface Mo bonded to 10 Mo, and to O of the species", "atoms_like_it_with_itself": 2, "bond_lengths_ang": {"Mo": "2.67 to 3.24", "species O": [2.22]}, "height_over_the_clean_face's_outermost_heavy_atom_ang": 0.0, "binding_energy_eV": {"r²SCAN": 227.82, "RPBE": 227.8, "PBEsol": 227.82}, "shifts": [{"from": "the substrate's own line", "eV": {"r²SCAN": -0.08, "RPBE": -0.09, "PBEsol": -0.08}, "initial-state_part_in_r²SCAN_eV": 0.05, "final-state_part_in_r²SCAN_eV": -0.13}], "in_r²SCAN": {"bader_charge_without_and_with_the_hole_e": [0.2, -0.23], "range_of_the_like_atoms'_initial-state_shifts_from_this_one_eV": [0.0, 0.08], "correction_for_the_hole's_images_already_included_eV": 0.0}}], "agreement_of_the_functionals": {"shifts_whose_sign_they_agree_on": 6, "shifts_whose_sign_they_disagree_on": 0, "other_shifts_within_0.1_eV_of_zero_in_one_or_more": 3, "their_mean_span": "0.14 eV, or 17% of the shifts' mean size"}, "clean_face's_top_atoms'_binding_energies_in_r²SCAN_eV": ["Mo bonded to 10 Mo, 0.0 Å deep: 227.71", "Mo bonded to 14 Mo, 2.1 Å deep: 228.03"], "structure": {"about": "In Å, with z along the outward normal. The atoms with lines are numbered, and the rest of the species and the slab's nearest atoms follow.", "cell_ang": [[10.891, 0.0, 0.0], [-3.63, 10.268, 0.0], [0.0, 0.0, 22.0]], "atoms": ["Al1 0.00 0.00 0.00", "O2 1.81 0.42 -0.34", "C3 -1.17 1.69 0.35", "C4 2.84 0.81 0.62", "C5 -0.17 -1.06 1.65", "C6 3.32 -0.40 1.38", "Mo7 -1.28 1.47 -2.06", "Mo8 -0.45 -1.14 -2.36", "Mo9 1.42 1.51 -2.23", "H -1.21 -1.39 1.75", "H 0.08 -0.49 2.55", "H 0.45 -1.95 1.62", "H -1.84 1.20 1.06", "H -1.86 2.38 -0.21", "H -0.50 2.37 0.88", "C 2.34 1.94 1.49", "H 4.18 -0.12 2.01", "H 3.64 -1.18 0.69", "H 2.53 -0.79 2.02", "H 3.69 1.19 0.00", "H 2.00 2.78 0.87", "H 1.53 1.60 2.13", "H 3.15 2.30 2.13", "Mo 4.19 1.52 -2.30", "Mo 2.35 -1.04 -2.16", "Mo -1.32 -2.39 -4.44", "Mo 0.52 0.23 -4.39", "Mo 0.52 -3.63 -2.24", "Mo 2.34 2.79 -4.41", "Mo -3.13 -1.07 -2.25", "Mo 0.54 4.06 -2.28", "Mo -2.20 4.09 -2.28", "Mo -4.01 1.48 -2.28", "Mo -0.38 2.77 -4.39", "Mo -2.20 0.21 -4.41", "Mo 1.43 -2.36 -4.40", "Mo -2.20 -3.64 -2.28", "Mo 3.23 0.21 -4.39", "Mo 3.24 4.08 -2.27", "Mo -3.09 2.77 -4.38", "Mo -5.82 -1.07 -2.27"]}, "run_times": ["the ground state of a slab in VASP, in PBEsol and then RPBE and then r²SCAN (84 atoms): 2,748 s on 16 vCPUs (AMD EPYC).", "a core hole of a slab in VASP, in PBEsol and then RPBE and then r²SCAN, 9 runs (84 atoms): 1,841 to 4,933 s each on 16 vCPUs (AMD EPYC, Intel Xeon)."]}